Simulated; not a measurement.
{"formula": "Zr3BSe2", "space_group": "Fddd", "property": "band gap", "method": {"name": "HSE06, without phonons or spin–orbit coupling", "program": "dft", "known_error": "In our tests HSE06 closed several narrow gaps, of up to 0.3 eV, and an optical one of 0.75 eV. A zero can also be false where the real crystal has a lower symmetry."}, "notes": ["The calculation keeps the crystal's symmetry, so it could miss a gap that needs orbitals or charges to order, or atoms to pair."], "structure": {"origin_choice": 2, "cell": {"a": 7.632, "b": 10.615, "c": 22.206}, "sites": [["Zr", "16e", 0.3256, 0.125, 0.125], ["Zr", "32h", 0.1015, 0.3524, 0.217], ["B", "16g", 0.125, 0.125, 0.0413], ["Se", "16g", 0.125, 0.125, 0.3797], ["Se", "16g", 0.125, 0.125, 0.5455]], "relaxed_in": "r²SCAN", "starting_structure": "a calculated one from the Alexandria database"}, "values": {"band_gap_eV": 0.0}, "ground_state": {"method": "r²SCAN", "program": "dft", "energy_above_hull_meV_per_atom": 56, "band_gap_eV": 0.0, "magnetic_order": "none"}, "run_times": {"this_property": ["HSE06 single point with band energies (24 atoms, 32 k-points, bands at 6 k-points): 84 s on 16 vCPUs (Intel Xeon)."]}}